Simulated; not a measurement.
{"formula": "Sr3Ce2PaN6", "space_group": "C2/m", "property": "relaxed structure and formation energy", "method": {"name": "r²SCAN", "program": "dft", "known_error": "On compounds of Pa to Cm in our tests, with or without rVV10, it missed over 50 measured formation enthalpies by 0.07 to 0.08 eV per atom and 147 volumes by 2.2% on average. Its competing phases and elements may have used any of our builds. Put on one zero, their energies agreed within 0.13 meV per atom in nine of ten, but about one magnetic run in fifty ended in another state."}, "notes": ["A learned potential took the relaxation's first steps, and DFT finished it. No distortion of lower symmetry was looked for, except any that an order of spins or orbitals brings, so the crystal may be unstable against one.", "The values with spin–orbit coupling rest on a further run, with no atom moved and the spins started along c. All the others leave it out. With Pa to Cm we haven't tested the coupling's effect on the formation energy against measurement, and it can differ much between functionals and between programs.", "The hull is built from a list of measured and predicted phases of these elements, in the same method. Most of those were relaxed by a learned potential and then loosely by DFT, which in a few left the potential's cell as it was.", "In our tests the cohesive energies of Th to Cm missed by up to 1 eV per atom.", "The states at the Fermi level are averaged over about 0.1 eV.", "A label such as Sr1 counts that element's sites, in the structure's order.", "The formation energy is relative to fcc Sr (ferromagnetic in r²SCAN, unlike the real metal; the moments lower that metal by about 8 meV per Sr atom), fcc Ce, tetragonal Pa and N₂ molecules.", "Our list of phases has no other structure of this formula, so none was compared.", "Few compounds of Pa have been made, so a missing competing phase is likelier than usual.", "r²SCAN leaves the 4f electron of trivalent Ce at the Fermi level, which can make an insulator a metal. A partly filled 4f shell has several states in r²SCAN, and a calculation can end in one that is up to 0.1 eV per atom above the lowest.", "Protactinium has no stable isotope, so this crystal is radioactive.", "r²SCAN can give a metal moments that are too large, or that the real one lacks, and can choose the wrong order.", "The moment on Ce is the spin alone, without the orbital moment, which opposes the spin and is usually larger."], "caution": "Some of these results are doubtful; see the notes after them.", "structure": {"cell": {"a": 6.313, "b": 10.931, "c": 6.358, "beta": 109.35}, "sites": [["Sr", "2a", 0, 0, 0], ["Sr", "4g", 0, 0.3331, 0], ["Ce", "4h", 0, 0.1666, 0.5], ["Pa", "2d", 0, 0.5, 0.5], ["N", "4i", 0.2522, 0, 0.7058], ["N", "8j", 0.2271, 0.3418, 0.7068]], "relaxed_in": "r²SCAN", "before_relaxation": {"source": "a calculated one from the Alexandria database", "space_group": "C2/m", "cell": {"a": 6.323, "b": 10.951, "c": 6.367, "beta": 109.34}, "sites": [["Sr", "2a", 0, 0, 0], ["Sr", "4g", 0, 0.3326, 0], ["Ce", "4h", 0, 0.1666, 0.5], ["Pa", "2d", 0, 0.5, 0.5], ["N", "4i", 0.2496, 0, 0.7032], ["N", "8j", 0.2272, 0.3408, 0.7036]]}}, "values": {"formation_energy_eV_per_atom": -1.502, "energy_above_hull_meV_per_atom": 0, "cohesive_energy_eV_per_atom": 5.54, "band_gap_eV": 0.0, "states_at_fermi_level_per_eV_per_atom": 0.63, "unenhanced_sommerfeld_coefficient_mJ_per_K2_per_mol_of_atoms": 1.49, "density_g_per_cm3": 6.88, "volume_Å3_per_atom": 17.25, "magnetic_order": "ferromagnetic", "kind_of_order_is_decided_in_this_method": false, "net_moment_μB_per_formula_unit": 1.0, "formation_energy_with_spin_orbit_eV_per_atom": -1.512, "band_gap_with_spin_orbit_eV": 0.0, "states_at_fermi_level_with_spin_orbit_per_eV_per_atom": 0.64, "dimensions_of_bonding": 3, "is_polar": false, "nearest_neighbours_Å": {"Pa–N": 2.35, "Ce–N": 2.49, "Sr–N": 2.7}, "neighbours": {"Sr1": "6 N (4 at 2.70 and 2 at 2.83 Å) [SrN₆ octahedron, angles 80 to 100°]", "Sr2": "6 N (2 at 2.70, 2 at 2.71 and 2 at 2.82 Å) [SrN₆ octahedron, angles 79 to 98°]", "Ce": "6 N at 2.49 Å, 3 Ce (1 at 3.64 and 2 at 3.65 Å), 3 Pa at 3.64 Å and 6 Sr at 3.66 Å [CeN₆ octahedron, angles 79 to 97°]", "Pa": "6 N at 2.35 Å and 6 Ce at 3.64 Å [PaN₆ octahedron, angles 85 to 95°]", "N1": "1 Pa at 2.35 Å, 2 Ce at 2.49 Å and 3 Sr (2 at 2.71 and 1 at 2.83 Å)", "N2": "1 Pa at 2.35 Å, 2 Ce at 2.49 Å and 3 Sr (2 at 2.70 and 1 at 2.82 Å)"}, "shortest_distances_of_other_pairs_Å": {"Sr–Sr": 3.64, "Sr–Pa": 3.66}, "lowest_mixture_of_other_formulas": [{"formula": "Sr2PaN3", "space_group": "Fddd", "share_of_atoms": 0.5, "formation_energy_eV_per_atom": -1.497, "structure_is_from": "Alexandria"}, {"formula": "SrCeN2", "space_group": "R-3m", "share_of_atoms": 0.333, "formation_energy_eV_per_atom": -1.399, "structure_is_from": "the Materials Project"}, {"formula": "CeN", "space_group": "Fm-3m", "share_of_atoms": 0.167, "formation_energy_eV_per_atom": -1.7, "structure_is_from": "the Materials Project"}], "energy_above_that_mixture_meV_per_atom": -4}, "notes_on_the_results": {"notes": ["Through its 6 N, each Sr shares edges with 6 Sr, 4 Ce and 2 Pa, and corners with 4 Ce and 2 Pa. Through its 6 N, Ce shares edges with 6 Sr, 3 Ce and 3 Pa, and corners with 6 Sr. Through its 6 N, Pa shares edges with 6 Sr and 6 Ce, and corners with 6 Sr.", "The magnetic order is undecided, since the lowest states are too close to rank with confidence.", "Its Fermi level lies about 0.2 eV above a gap of about 1.2 eV, with 1 electron between them for every 12 atoms. DFT can miss strong correlation in the 5f bands of protactinium, so the real states at the Fermi level may be quite different."]}, "run_times": {"relaxation_and_ground_state": ["The learned potential PET-MAD, first guess at the structure, which DFT may not use (12 atoms): 13 s on 4 vCPUs (AMD EPYC).", "r²SCAN single point (12 atoms, 60 k-points, spin-polarised): 14 s on 4 vCPUs (AMD EPYC).", "r²SCAN single point, 20 runs: from 5 s (12 atoms, 240 k-points, light settings) to 75 s (48 atoms, 75 k-points, spin-polarised, light settings) on 16 vCPUs, summing to 9.1 min.", "r²SCAN relaxation (12 atoms, 192 k-points, spin-polarised, 6 steps): 27 s on 16 vCPUs (AMD EPYC).", "r²SCAN single point with band energies, 2 runs (12 atoms, 8×8×8 k-mesh, spin-polarised): 26 s (bands at 12 k-points) and 33 s (bands at 306 k-points) on 16 vCPUs (AMD EPYC).", "r²SCAN single point with density of states (12 atoms, 100 k-points, 800-point k-mesh for the density of states, spin-polarised): 18 s on 16 vCPUs (AMD EPYC).", "r²SCAN+SOC single point with density of states (12 atoms, 100 k-points, 800-point k-mesh for the density of states): 80 s on 16 vCPUs (Intel Xeon).", "Together these used 3.3 vCPU-hours."]}}